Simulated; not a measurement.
{"formula": "Fr2UCl6", "space_group": "P-3m1", "property": "band gap", "method": {"name": "HSE06, without phonons or spin–orbit coupling", "program": "dft", "known_error": "We have no test on such magnets, and in our tests on four magnetic dioxides of actinides HSE06 missed the measured gap by 0.3 eV on average."}, "notes": ["The least direct gap is taken within one spin.", "Spin–orbit coupling, which is left out, splits the 5f bands of uranium, and may change this gap markedly.", "The remaining notes are on the crystal's structure and ground state.", "Nearly all the compounds of Fr from which the hull is built are copies of like elements' compounds, so a missing competing phase is likelier than usual.", "The ground state's moments on uranium are the spins alone, without the orbital moments that spin–orbit coupling brings. The real moments on uranium, and their order, may be quite different, or they may vanish.", "r²SCAN+U can choose the wrong magnetic order, or give one to a crystal that really has none."], "caution": "The crystal's structure or ground state is in some doubt; see the notes after the results.", "structure": {"cell": {"a": 7.623, "c": 6.2}, "sites": [["Fr", "2d", "1/3", "2/3", 0.269], ["U", "1a", 0, 0, 0], ["Cl", "6i", 0.1654, 0.8346, 0.7618]], "relaxed_in": "r²SCAN+U (U = 1 eV on uranium)", "starting_structure": "a guess, made by putting other elements into another crystal's structure, with its cell estimated from like compounds, by learned potentials and a fit to DFT's volumes"}, "values": {"band_gap_eV": 3.2, "gap_type": "indirect", "valence_top_at": "A", "conduction_bottom_at": "M", "least_direct_gap_eV": 3.28, "least_direct_gap_at": "L", "band_gap_with_spin_orbit_eV": null, "sizes_of_the_largest_moments_within_atomic_spheres_μB": {"U": 1.87}}, "ground_state": {"method": "r²SCAN+U", "program": "dft", "energy_above_hull_meV_per_atom": 0, "band_gap_eV": 1.82, "band_gap_with_spin_orbit_eV": 1.53, "magnetic_order": "ferromagnetic", "kind_of_order_is_decided_in_this_method": false}, "notes_on_the_results": {"notes": ["Both edges belong to the majority spin.", "HSE06 with spin–orbit coupling isn't set up here for magnets. The change that the coupling makes in r²SCAN+U would leave a gap of 2.91 eV, but what it does to this partly filled shell there needn't hold in HSE06.", "The remaining notes are on the crystal's structure and ground state.", "The magnetic order is undecided, since the lowest states are too close to rank with confidence.", "The gap depends on the order: in r²SCAN+U and on the same k-points, another state, with opposed spins and no net moment, has a gap that is 0.05 eV wider."]}, "run_times": {"this_property": ["HSE06 single point with band energies, 2 runs (9 atoms, 36 k-points, bands at 2 k-points, spin-polarised): 1.8 to 2.0 min each on 32 vCPUs (Intel Xeon).", "PBEsol+U single point, 2 runs (9 atoms, 9 k-points, spin-polarised): 7 to 15 s each on 4 vCPUs (Intel Xeon).", "PBEsol+U search for the lowest filling of the orbitals (9 atoms, 9 k-points, spin-polarised, light settings): 30 s on 4 vCPUs (Intel Xeon).", "Together these used 2.1 vCPU-hours."]}}